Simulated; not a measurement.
{"formula": "Sr2CaAs2", "space_group": "Ibam", "property": "dielectric response", "method": {"name": "r²SCAN perturbation theory for the field, and r²SCAN+rVV10 finite displacements for the vibrations, at 0 K", "program": "dft", "known_error": "In our tests against measurements, in r²SCAN, electronic permittivities of main-group and closed-shell compounds were typically 4% too high (65 crystals), and static ones under 20 were 4% off (85, mostly measured at room temperature)."}, "notes": ["In our tests on crystals that have gaps under 1.5 eV and no Pb or Bi, the electronic permittivity was up to 40% off.", "The indices and the reflectance, at normal incidence, hold well below the gap and above the vibrations, and the polarisability is by Clausius and Mossotti's relation. A single permittivity is a mean over directions, and the single index and the reflectance follow from the mean electronic permittivity. The principal indices are listed lowest first, and the birefringence is their spread.", "Tensors have x along a and y in the plane of a and b, and a Born tensor is that of the atom at its site's listed position, with a row for each direction of the field.", "The listed frequencies are harmonic, at Γ and transverse, with each degenerate set given once. Stability away from Γ wasn't calculated.", "The remaining notes are on the crystal's structure and ground state.", "The gap in r²SCAN+rVV10 is typically 20 to 30% too narrow, by our tests."], "caution": "The crystal's structure or ground state is in some doubt; see the notes after the results.", "values": {"static_permittivity": 19.5, "electronic_permittivity": 6.98, "ionic_permittivity": 12.5, "refractive_index": 2.64, "principal_refractive_indices": [2.56, 2.663, 2.699], "birefringence": 0.139, "reflectance_below_the_gap": 0.203, "electronic_polarisability_Å3_per_formula_unit": 25.3, "static_permittivity_tensor": [[12.8, 0, 0], [0, 10.8, 0], [0, 0, 34.8]], "electronic_permittivity_tensor": [[7.09, 0, 0], [0, 6.56, 0], [0, 0, 7.29]], "born_charges_e": [{"site": "Sr", "mean": 2.27, "tensor": [[2.16, 0.07, 0], [0.01, 2.34, 0], [0, 0, 2.31]]}, {"site": "Ca", "mean": 1.59, "tensor": [[2.06, 0, 0], [0, 1.06, 0], [0, 0, 1.66]]}, {"site": "As", "mean": -3.06, "tensor": [[-3.19, -0.39, 0], [-0.16, -2.87, 0], [0, 0, -3.14]]}], "infrared_active_frequencies_cm-1": [55, 93, 106, 123, 141, 152, 153, 191, 203, 239], "permittivity_that_each_adds": [8.62, 0.04, 0.0, 0.01, 1.49, 0.02, 1.1, 0.55, 0.31, 0.35], "other_optical_frequencies_cm-1": [53, 70, 95, 100, 100, 102, 106, 112, 117, 129, 130, 153, 154, 158, 173, 205, 283], "highest_polar_longitudinal_frequency_cm-1": 262}, "structure": {"cell": {"a": 7.843, "b": 12.168, "c": 6.66}, "sites": [["Sr", "8j", 0.1412, 0.3538, 0], ["Ca", "4a", 0, 0, 0.25], ["As", "8j", 0.2485, 0.1109, 0]], "relaxed_in": "r²SCAN+rVV10", "starting_structure": "a calculated one from the Alexandria database"}, "ground_state": {"method": "r²SCAN+rVV10", "program": "dft", "energy_above_hull_meV_per_atom": 56, "magnetic_order": "none"}, "notes_on_the_results": {"notes": ["Of the 12.5 that the ions add to the mean permittivity, 8.62 comes from the vibration at 55 cm⁻¹ (kinetic energy 52% Sr and 41% As), 1.49 from that at 141 cm⁻¹ (50% Sr and 48% As) and 1.10 from that at 153 cm⁻¹ (52% Sr and 43% As). The polar vibrations' mean frequency, weighted by what each adds and taken over inverse squares, is 65 cm⁻¹.", "The lowest optical vibration's kinetic energy is 94% Sr, and the highest one's 94% Ca.", "The structure's symmetry forbids piezoelectricity.", "The remaining notes are on the crystal's structure and ground state.", "Learned potentials relaxed some other structures of this formula and put them higher, and DFT didn't calculate them, so one may still be lower."]}, "run_times": {"this_property": ["r²SCAN+rVV10 finite-difference Γ-point phonons with their ground state (10 atoms, 48 k-points): 43 s on 16 vCPUs (AMD EPYC).", "r²SCAN DFPT permittivity and Born charges with their ground state (10 atoms, 48 k-points, further k-points of its own for the field's response): 40 s on 16 vCPUs (AMD EPYC).", "Together these used 22 vCPU-minutes."]}}